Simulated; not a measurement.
{"formula": "C5H5Cl2CuNO", "space_group": "P2_1/c", "property": "orbital make-up of the electronic states", "method": {"name": "r²SCAN+rVV10, with Löwdin's projections of the states", "program": "our DFT code", "known_error": "In our tests on 61 crystals, our DFT code and VASP agreed within 0.05 eV on a centre and 1 point on a share nine times in ten, but another choice of orbitals often changes a share by 10 to 60% of itself, and typically moves a centre by 0.1 eV, or by 0.3 for an early metal's d and 0.7 for a metal's p."}, "notes": ["Our DFT code projects the states on free atoms' orbitals, made orthogonal by Löwdin's method, and our own script averages over energy, so counts and shares are approximate.", "A shell's centre is the mean energy of the middle 80% of its filled states, over all its element's atoms, and its marks are the means around their 10% and 90% points. Its count includes its share of the bonds, so a formally empty shell has one too.", "Energies are from the valence-band top, and states are counted down to −12 eV. A shell may have gaps between its marks, so its centre is a mean and needn't be a level. Weight in a distant band can pull a mark far out, and the centre too.", "The shares of the highest filled and the lowest empty state are means over any states that are degenerate with them. Those within 0.3 eV can differ, since a flatter band nearby can outweigh that state.", "The rest of the states lies in shells that aren't named, such as most elements' outer s, or in no orbital, as between the atoms. Most metals' empty p shells aren't projected on, so their neighbours' counts and shares take in part of that weight.", "The remaining notes are on the crystal's structure and ground state.", "Without a U, the gap in r²SCAN+rVV10 of a compound with moments on an open d shell can be several times too narrow.", "r²SCAN+rVV10 can choose the wrong magnetic order, or give one to a crystal that really has none."], "caution": "Some of these results are doubtful; see the notes after them.", "structure": {"cell": {"a": 5.843, "b": 13.492, "c": 9.562, "beta": 106.51}, "sites": [["N", "4e", 0.0755, 0.1808, 0.4633], ["H", "4e", 0.0836, 0.5899, 0.4818], ["H", "4e", 0.1534, 0.7339, 0.9245], ["H", "4e", 0.208, 0.0543, 0.8731], ["H", "4e", 0.2926, 0.13, 0.3427], ["H", "4e", 0.3989, 0.1979, 0.7843], ["Cu", "4e", 0.2758, 0.5211, 0.0907], ["C", "4e", 0.0085, 0.1484, 0.9788], ["C", "4e", 0.0348, 0.7554, 0.9879], ["C", "4e", 0.1675, 0.1296, 0.8979], ["C", "4e", 0.2232, 0.1958, 0.3805], ["C", "4e", 0.2751, 0.2087, 0.8485], ["O", "4e", 0.0323, 0.0873, 0.4967], ["Cl", "4e", 0.3701, 0.618, 0.2862], ["Cl", "4e", 0.3978, 0.5729, 0.8541]], "relaxed_in": "r²SCAN+rVV10", "starting_structure": "a measured one from the Crystallography Open Database"}, "values": {"filled_shells": {"N 2p": {"electrons_per_atom": 2.6, "centre_eV": -7.31, "lower_mark_eV": -11.8, "upper_mark_eV": -2.2}, "H 1s": {"electrons_per_atom": 0.7, "centre_eV": -6.21, "lower_mark_eV": -10.4, "upper_mark_eV": -4.0}, "Cu 3d": {"electrons_per_atom": 9.3, "centre_eV": -1.88, "lower_mark_eV": -3.7, "upper_mark_eV": -0.3}, "C 2p": {"electrons_per_atom": 2.9, "centre_eV": -5.27, "lower_mark_eV": -10.1, "upper_mark_eV": -1.6}, "O 2p": {"electrons_per_atom": 4.6, "centre_eV": -4.24, "lower_mark_eV": -9.0, "upper_mark_eV": -0.9}, "Cl 3p": {"electrons_per_atom": 5.6, "centre_eV": -1.71, "lower_mark_eV": -3.5, "upper_mark_eV": -0.4}}, "shares_within_0.3_eV_of_the_valence_band_top_percent": {"Cu 3d": 42, "Cl 3p": 41, "O 2p": 10, "C 2p": 4, "N 2p": 1, "the rest": 2}, "shares_within_0.3_eV_of_the_conduction_band_bottom_percent": {"Cu 3d": 54, "Cl 3p": 26, "O 2p": 10, "C 2p": 6, "the rest": 3}, "shares_of_the_highest_filled_state_percent": {"Cl 3p": 44, "Cu 3d": 40, "O 2p": 9, "C 2p": 4, "N 2p": 1, "the rest": 2}, "shares_of_the_lowest_empty_state_percent": {"Cu 3d": 54, "Cl 3p": 26, "O 2p": 9, "C 2p": 7, "the rest": 3}}, "ground_state": {"method": "r²SCAN+rVV10", "program": "our DFT code", "energy_above_hull_meV_per_atom": 332, "magnetic_order": "antiferromagnetic"}, "notes_on_the_results": {"notes": ["What a shell has below the lowest energy that is counted, as in the 2s bands of N, O and F, is left out, so its count can be short. That limit may run through a band here, so the marks and centres of N 2p, H 1s and C 2p may depend on it."]}, "run_times": {"this_property": ["Our DFT code, r²SCAN+rVV10 single point with density of states (120 atoms, 3×3×3 k-mesh, 150-point k-mesh for the density of states, spin-polarised): 10 min on 16 vCPUs (AMD EPYC)."]}}